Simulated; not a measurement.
{"formula": "AcPaMoO6", "space_group": "Pc", "property": "magnetic ground state among collinear orders", "method": {"name": "r²SCAN", "program": "dft", "known_error": "On insulators without a U in our tests, it told rightly whether a magnet has a net moment or is an antiferromagnet in 124 of 135, missed measured ordered moments by 0.4 μB on average, and gave an order to 9 of 22 that really have none."}, "notes": ["The moments are spins alone, and a site's is that within a sphere whose radius is about 0.4 of its atom's shortest bond. That holds only a third to three quarters of a 4d or 5d ion's spin.", "A label such as O3 counts that element's sites, in the structure's order.", "The values with spin–orbit coupling rest on a further run, with no atom moved and the spins started along c. All the others leave it out.", "Few compounds of Pa have been made, so a missing competing phase is likelier than usual."], "caution": "Some of these results are doubtful; see the notes after them.", "structure": {"cell": {"a": 5.535, "b": 4.228, "c": 11.554, "beta": 117.98}, "sites": [["Ac", "2a", 0, 0.0349, 0], ["Pa", "2a", 0.3387, 0.3678, 0.3296], ["Mo", "2a", 0.6788, 0.272, 0.6667], ["O", "2a", 0.0044, 0.0027, 0.7177], ["O", "2a", 0.3314, 0.4948, 0.6443], ["O", "2a", 0.4214, 0.0458, 0.4908], ["O", "2a", 0.5672, 0.0158, 0.7927], ["O", "2a", 0.7321, 0.4843, 0.5287], ["O", "2a", 0.9788, 0.497, 0.8444]], "relaxed_in": "r²SCAN", "starting_structure": "a calculated one from the Alexandria database"}, "values": {"magnetic_order": "ferromagnetic", "kind_of_order_is_decided_in_this_method": false, "net_moment_μB_per_formula_unit": 2.0, "magnetisation_T": 0.2, "site_moments_μB": {"Pa": 0.11, "Mo": 0.98, "O3": 0.04}, "with_spin_orbit": {"sizes_of_spin_moments_μB": {"Mo": 0.97}, "net_spin_moment_μB_per_formula_unit": 1.99}, "without_it_on_the_same_k_points": {"sizes_of_spin_moments_μB": {"Mo": 0.98}, "net_spin_moment_μB_per_formula_unit": 2.0}, "list_of_orders": [{"order": "parallel spins", "energy_meV_per_magnetic_atom": 0}, {"order": "spins opposed in all of the Mo–Mo pairs at 4.23 Å, none at 5.54 Å and none at 6.09 Å", "energy_meV_per_magnetic_atom": 0.3}, {"order": "spins opposed in none of the Mo–Mo pairs at 4.23 Å, none at 5.54 Å and all at 6.09 Å", "energy_meV_per_magnetic_atom": 0.5}, {"order": "spins opposed in all of the Mo–Mo pairs at 4.23 Å, none at 5.54 Å and all at 6.09 Å", "energy_meV_per_magnetic_atom": 1.1}]}, "ground_state": {"method": "r²SCAN", "program": "dft", "energy_above_hull_meV_per_atom": 232}, "notes_on_the_results": {"notes": ["By their coarse meshes of k-points, the list's energies can be several meV off.", "The crystal's relaxation began in space group P4_2nm with 18 atoms in the primitive cell, and didn't keep that symmetry.", "The magnetic order is undecided, since the lowest states are too close to rank with confidence. One of them has opposed spins and no net moment, and the values are for another.", "This is the lowest state found from 21 collinear starts. The list's distances and energies, per Mo, are from rougher runs with fewer k-points, on one structure close to the final one. The gap depends on the order: in r²SCAN and on the same k-points, another tied state, with opposed spins and no net moment, has a gap that is 0.12 eV wider. In the rougher runs, an opposed order at +1.9 meV per Mo has a gap in r²SCAN that is 0.21 eV wider than parallel spins'. The list leaves out further states, from +1.3 up.", "Parallel spins gain 291 meV per Mo by a distortion that changes the crystal's symmetry, to which an opposed order led.", "Without a U, the gap in r²SCAN of a compound with moments on an open d shell can be several times too narrow."]}}